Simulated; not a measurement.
{"formula": "FeMo2O8(O2)", "space_group": "P-1", "property": "a calculation that gave no result", "of": {"calculation": "the phonons' Boltzmann equation", "settings": {"functional": "r2SCAN", "temperature": 300, "grain": 100}}, "method": {"name": "the phonons' Boltzmann equation, for the crystal as relaxed in r²SCAN+rVV10", "program": "dft"}, "notes": ["The remaining notes are on the crystal's structure and ground state.", "Without a U, the gap in r²SCAN+rVV10 of a compound with moments on an open d shell can be several times too narrow.", "r²SCAN+rVV10 can choose the wrong magnetic order, or give one to a crystal that really has none."], "caution": "Some of these results are doubtful; see the notes after them.", "structure": {"cell": {"a": 7.199, "b": 7.52, "c": 6.758, "alpha": 72.38, "beta": 88.1, "gamma": 84.8}, "sites": [["Fe", "2i", 0.0518, 0.1534, 0.0946], ["Mo", "2i", 0.0789, 0.2657, 0.5487], ["Mo", "2i", 0.2776, 0.5305, 0.7901], ["O", "2i", 0.026, 0.106, 0.814], ["O", "2i", 0.0148, 0.498, 0.3152], ["O", "2i", 0.1738, 0.7055, 0.9073], ["O", "2i", 0.1323, 0.1251, 0.386], ["O", "2i", 0.1917, 0.6883, 0.5166], ["O", "2i", 0.2376, 0.3155, 0.9932], ["O", "2i", 0.2909, 0.3368, 0.6062], ["O", "2i", 0.3761, 0.9314, 1.1678], ["O", "2i", 0.4991, 0.9911, 0.7887], ["O", "2i", 0.5082, 0.5525, 0.7746]], "relaxed_in": "r²SCAN+rVV10", "starting_structure": "a calculated one from the Alexandria database"}, "ground_state": {"method": "r²SCAN+rVV10", "program": "dft", "energy_above_hull_meV_per_atom": 155, "magnetic_order": "antiferromagnetic"}, "notes_on_the_results": {"notes": ["Those differ slightly, which adds to the error of any difference between the runs, and can by itself fail a check.", "The conductivity isn't settled, since in 17 of the 35 pairs of displaced supercells the electrons settled with other magnetic moments than the crystal's at rest.", "The remaining notes are on the crystal's structure and ground state.", "The crystal's relaxation moved far from the starting structure."]}, "run_times": {"this_calculation": ["Drawing of randomly displaced supercells: 10 s on 4 vCPUs (AMD EPYC).", "r²SCAN+rVV10 single point, 69 runs (spin-polarised): from 50 s (208 atoms, 2 k-points) to 9.7 min (260 atoms, 4 k-points) on 16 vCPUs, summing to 4.1 h.", "r²SCAN+rVV10 single point (260 atoms, 4 k-points, spin-polarised): 17 min on 32 vCPUs (AMD EPYC).", "r²SCAN+rVV10 single point, 4 runs (spin-polarised): from 9.6 min (156 atoms, 4 k-points) to 35 min (208 atoms, 4 k-points) on 16 vCPUs (AMD EPYC), summing to 77 min.", "Together these used 96 vCPU-hours."]}}